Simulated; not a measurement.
{"formula": "Sc2MnAl3", "space_group": "R-3m", "property": "magnetic moments under pressure", "method": {"name": "r²SCAN, from cells of slightly less and more volume with the shape and atoms relaxed, at 0 K", "program": "dft", "known_error": "In our tests of r²SCAN on three strongly magnetic metals, the net moment's fall with pressure was within 12% of the measured one in two of them, but three times too small in YFe₂, and in 29 crystals whose d ln m/d ln V was 1 or more, another meta-GGA found no magnetic order in half, and typically differed by a factor of two in the rest."}, "notes": ["The remaining notes are on the crystal's structure and ground state.", "r²SCAN can give a metal moments that are too large, or that the real one lacks, and can choose the wrong order."], "caution": "The crystal's structure or ground state is in some doubt; see the notes after the results.", "structure": {"cell": {"a": 5.365, "c": 12.798}, "sites": [["Sc", "6c", 0, 0, 0.3733], ["Mn", "3a", 0, 0, 0], ["Al", "9d", 0.5, 0, 0.5]], "relaxed_in": "r²SCAN", "starting_structure": "a calculated one, made by putting other elements into a structure from the Materials Project or the Crystallography Open Database and relaxing it with the learned potential PET-OMat"}, "values": {"log_moment_slope_with_log_volume": 0.75, "hydrostatic_bulk_modulus_GPa": 90.1}, "ground_state": {"method": "r²SCAN", "program": "dft", "energy_above_hull_meV_per_atom": 0, "magnetic_order": "antiferromagnetic", "kind_of_order_is_decided_in_this_method": false}, "notes_on_the_results": {"notes": ["With 2% less and more volume (steps of 0.02 in ln V), and the shape and atoms relaxed, in the same magnetic order, the pressure changes by +1.87 and −1.73 GPa, which is a bulk modulus of 90.1 GPa. Each 1% of volume changes a by 0.34% and c by 0.33%.", "The integral of the spin density's size, which is 0.77 μB per atom, changes by −1.53% when squeezed and by +1.48% when stretched, so d ln m/d ln V is 0.75.", "The remaining notes are on the crystal's structure and ground state.", "The magnetic order is undecided, since the lowest states are too close to rank with confidence.", "In its magnetic order, a distortion strains the crystal by up to 0.2% and shifts atoms by up to 0.02 Å, which is averaged out in the structure that is given."]}, "run_times": {"this_property": ["r²SCAN relaxation in a fixed cell, 7 runs (24 atoms, 225 k-points, spin-polarised): from 48 s (1 step) to 2.0 min (3 steps) on 16 vCPUs (Intel Xeon), summing to 10 min."]}}